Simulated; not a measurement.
{"formula": "TaFeP", "space_group": "Pnma", "property": "phonon-limited electrical resistivity", "method": {"name": "Harmonic phonons and their coupling to the electrons by linear response in PBEsol, with spin–orbit coupling, and then the Boltzmann equation, whose result our own script scales to the converged plasma energy", "program": "dft", "known_error": "In our tests on 16 heavy metals it gave 0.6 to 1.3 times the measured resistivities, and typically 0.85 times."}, "notes": ["The mesh of phonons stands for a supercell 12 Å wide. The electrons' smearing of 0.4 eV, with which the phonons were calculated, can hide a weak charge-density wave. For the sums over the Fermi surface, the phonons and their coupling were interpolated onto a much denser mesh.", "The resistivity that is given without an axis is the inverse of the conductivity's mean over directions, the mean free path is a mean too, and the plasma energy a root mean square.", "In our tests on 19 superconductors, which were without spin–orbit coupling, λ in PBEsol missed the value inferred from experiment by a factor of 1.4 on average.", "It's in PBEsol since we don't run r²SCAN's linear response with spin–orbit coupling."], "caution": "Some of these results are doubtful; see the notes after them.", "values": {"resistivity_300K_microohm_cm": 52, "resistivity_by_axis_300K_microohm_cm": {"a": 59, "b": 43, "c": 59}, "resistivity_rise_300K_percent_per_K": 0.4, "resistivity_77K_microohm_cm": 5.5, "resistivity_of_8nm_wire_along_best_of_three_axes_300K_microohm_cm": 81, "current_weighted_mean_free_path_300K_nm": 7.9, "drude_lifetime_300K_fs": 31, "electronic_thermal_conductivity_by_wiedemann_franz_300K_W_per_m_K": 14, "plasma_energy_eV": 1.7, "plasma_energy_by_axis_eV": {"a": 1.6, "b": 1.9, "c": 1.6}, "root_mean_square_fermi_speed_1e6_m_per_s": 0.24, "states_of_both_spins_at_fermi_level_per_eV_per_atom": 0.25, "electron_phonon_coupling_lambda": 0.14, "transport_electron_phonon_coupling": 0.15, "phonon_energy_below_which_half_of_the_transport_coupling_lies_meV": 27, "phonon_energy_below_which_half_of_the_resistivity_at_77K_lies_meV": 16}, "structure": {"cell": {"a": 6.08, "b": 3.568, "c": 6.877}, "sites": [["Ta", "4c", 0.0206, 0.25, 0.1769], ["Fe", "4c", 0.141, 0.25, 0.5636], ["P", "4c", 0.278, 0.25, 0.8817]], "relaxed_in": "r²SCAN", "starting_structure": "a calculated one from the Materials Project"}, "ground_state": {"method": "r²SCAN", "program": "dft", "energy_above_hull_meV_per_atom": 0, "magnetic_order": "none"}, "notes_on_the_results": {"notes": ["The values aren't for the structure given, but for the one to which it relaxes again in PBEsol without spin–orbit coupling, where its volume is 0.8% smaller.", "In μΩ cm, the resistivity is 1207 times the transport coupling, λ_tr, over the square of the plasma energy in eV, times 0.90 for how fully 300 K excites the phonons, and times 0.99 for the rest: the current favours the states that scatter least, and the bands change within kT of the Fermi level. The rise with temperature and the value at 77 K are by Ziman's formula, which at 77 K lay 10 to 80% above the full Boltzmann equation in our tests.", "The wire is a square one along b, the best of three directions at right angles, whose walls scatter every electron diffusely. Wires in other directions may differ: in our two tests on cubic metals, they gave up to 7% more in NiAl, and about twice as much in ReO₃.", "The mean free path isn't scaled to the converged plasma energy, and its convergence with the mesh for the Fermi surface wasn't checked. With an eighth of the points on the mesh for the Fermi surface, the resistivity comes out 1% lower, and the wire's differs by 1%. The full mesh's density of states is within 3% of the converged one. The phonons' own mesh wasn't refined. At q = (0, 0, 0.5), q = (0, 0.5, 0.5), q = (0.5, 0, 0) and q = (0.5, 0.5, 0) in the reciprocal axes of the cell that is given, where a distortion would double the primitive cell, the phonons are merely interpolated, so an instability there could be missed."]}, "run_times": {"this_property": ["PBEsol single point, 2 runs (12 atoms): 5 s (60 k-points) and 9 s (588 k-points) on 4 vCPUs (AMD EPYC 9R45).", "PBEsol relaxation (12 atoms, 270 k-points, 6 steps): 27 s on 4 vCPUs (Intel Xeon 6975P-C).", "PBEsol+SOC DFPT electron–phonon coupling with its ground state, Boltzmann resistivity and Eliashberg equations (12 atoms, 216 k-points, 8-point q-mesh, 4,096-point fine k- and q-mesh): 4.1 h on 60 vCPUs (Intel Xeon).", "Together these used 248 vCPU-hours."]}}